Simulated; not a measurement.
{"formula": "BeSiSb2", "space_group": "I-42d", "property": "surface energy and band edges", "of": {"face": "(1 0 1)", "termination": "half a plane of Sb, with Be at 0.65 Å beneath it as cut"}, "method": {"name": "r²SCAN+rVV10 on a slab, with HSE06 for the band edges that are marked so", "program": "dft", "known_error": "In our tests on ten faces, ionisation energies were on average 0.4 eV off in HSE06 and 0.8 in r²SCAN, and up to 1.1 and 1.7 too low (MgO), and seven faces' affinities 0.3 and 0.4 eV off on average, and up to 0.9 and 1.2; the surface energy is untested."}, "notes": ["The band edges are the crystal's own, and leave out the face's states in the gap.", "The cut leaves half of one plane on each side, and a face that ends in a whole plane can have very different values.", "The cut breaks 8.0 Be–Sb (2.44 Å) and 2.7 Si–Sb (2.58 Å) bonds per nm², for the two new faces together.", "The slab is bare and stoichiometric. A learned potential (PET-OMat) chose its cut and starting positions, from which r²SCAN+rVV10 relaxed it, with its middle held. A reconstruction may have been missed.", "The remaining notes are on the crystal's structure and ground state.", "Without spin–orbit coupling, a narrow gap in r²SCAN+rVV10 of a compound of Sb, Te, Hg or Tl can be too wide as well as too narrow.", "With spin–orbit coupling a gap in r²SCAN+rVV10 is usually too narrow, so it needn't be nearer the real one than the gap without."], "caution": "Some of these results are doubtful; see the notes after them.", "values": {"surface_energy_J_per_m2": 0.96, "ionisation_energy_eV": 4.44, "electron_affinity_eV": 3.86, "ionisation_energy_hse06_eV": 4.57, "electron_affinity_hse06_eV": 3.64, "gap_at_face_eV": 0.32, "empty_surface_states_below_conduction_bottom_eV": 0.26, "tensile_surface_stress_averaged_over_directions_N_per_m": 2.4, "outer_atoms_move_out_from_slab_middle_A": {"Sb": -0.11}}, "structure": {"cell": {"a": 5.795, "c": 11.588}, "sites": [["Be", "4a", 0, 0, 0], ["Si", "4b", 0, 0, 0.5], ["Sb", "8d", 0.2283, 0.25, 0.125]], "relaxed_in": "r²SCAN+rVV10", "starting_structure": "a calculated one from the Alexandria database", "slab": {"atoms": 64, "thickness_A": 20.7, "surface_cell": {"a": 5.79, "b": 12.96, "gamma": 90.0}}}, "ground_state": {"method": "r²SCAN+rVV10", "program": "dft", "energy_above_hull_meV_per_atom": 39, "magnetic_order": "none"}, "notes_on_the_results": {"notes": ["Relaxing forms new Be–Si bonds of 2.36 Å.", "It moves Be atoms by up to 1.4 Å, so the values are of a face that has rearranged, and may no longer end as it was cut.", "The values leave out spin–orbit coupling, which takes the crystal's gap from 0.58 to 0.40 eV, and can move both band edges.", "Another cut of this face gives 1.09 J/m², as the mean of its two sides."]}, "run_times": {"this_property": ["The learned potential PET-OMat, first guess at the structure, which DFT may not use (8 atoms): 8 s on 4 vCPUs (Intel Xeon).", "The learned potential PET-OMat, screening and relaxations of candidate slabs, 4 runs (at most 128 atoms): from 41 s (1 face) to 5.8 min (13 faces) on 16 vCPUs (AMD EPYC), summing to 8.7 min.", "r²SCAN+rVV10 relaxation in a fixed cell (24 atoms, 16 k-points, cell with vacuum, 5 steps): 82 s on 4 vCPUs (Intel Xeon 6975P-C).", "r²SCAN+rVV10 relaxation in a fixed cell, 10 runs (cell with vacuum): from 32 s (24 atoms, 16 k-points, 5 steps) to 75 s (32 atoms, 42 k-points, 5 steps) on 16 vCPUs, summing to 9.2 min.", "r²SCAN+rVV10 single point, 7 runs: from 9 s (8 atoms, 144 k-points) to 2.8 min (48 atoms, 15 k-points, cell with vacuum) on 4 vCPUs, summing to 5.8 min.", "r²SCAN+rVV10 single point, 20 runs: from 10 s (24 atoms, 12 k-points, cell with vacuum) to 2.3 min (64 atoms, 49 k-points, cell with vacuum) on 16 vCPUs (AMD EPYC), summing to 15 min.", "r²SCAN+rVV10 single point with band energies, 4 runs (cell with vacuum): from 57 s (40 atoms, 16 k-points, bands at 20 k-points) to 2.0 min (64 atoms, 15 k-points, bands at 22 k-points) on 16 vCPUs (AMD EPYC), summing to 6.7 min.", "r²SCAN+rVV10 single point with band energies, 2 runs (8 atoms, bands at 1 k-point): 9 s (75 k-points) and 10 s (5×5×5 k-mesh) on 4 vCPUs (AMD EPYC).", "HSE06 single point with band energies (8 atoms, 75 k-points, bands at 2 k-points): 16 s on 16 vCPUs (AMD EPYC).", "HSE06 single point, 5 runs (cell with vacuum): from 39 s (24 atoms, 9 k-points) to 2.5 min (48 atoms, 6 k-points) on 16 vCPUs (AMD EPYC), summing to 8.4 min.", "Together these used 13 vCPU-hours.", "These runs were for 6 cuts of its faces together."]}}